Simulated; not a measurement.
{"material": "amorphous H₄₃Si₃₀N₁₇O₁₀ at 2.040 g/cm³", "nominal_atomic_percent": {"H": 43.0, "N": 17.0, "O": 10.0, "Si": 30.0}, "how_its_cells_were_made": "Learned potentials (NEPs) cooled 6 melts of about 142 atoms (starting temperature 3100 to 3500 K) at 6.7 to 7.7 K/ps, at the stated density. Of several coolings of each, the amorphous one of lowest energy was annealed by the learned potential PET-MAD. The amorphous ones were 6 from the NEP fitted to PBEsol. VASP, in r²SCAN+rVV10 without spin, then relaxed each glass's atoms at 0 K. Springs hindered gas molecules from forming while it was hot, and O from bonding to C or H. The density is an input. So fast a quench leaves far more dangling bonds than a real film has, and the composition may really crystallise or unmix.", "remarks": ["Some of these results are doubtful; see the notes after them."], "cell": "Number 1 of 5. One cell's values scatter about the glass's.", "atoms_in_the_cell": {"H": 60, "N": 24, "O": 14, "Si": 42}, "structure": {"method": "A learned potential's quench, last relaxed in r²SCAN+rVV10 by our DFT code.", "cubic_cell_side_angstrom": 11.358, "positions_angstrom": {"H": [[8.05, 10.18, 3.16], [3.21, 9.99, 10.22], [5.89, 6.69, 4.94], [0.18, 0.87, 8.23], [2.33, 6.93, 5.67], [1.4, 0.39, 11.27], [5.63, 3.11, 3.52], [3.11, 10.69, 2.43], [11.03, 6.87, 0.46], [1.42, 1.62, 2.47], [0.53, 6.45, 9.83], [1.7, 2.84, 7.08], [8.14, 3.27, 8.05], [9.52, 3.94, 5.77], [7.57, 4.07, 3.01], [0.55, 9.05, 3.79], [6.07, 4.24, 8.42], [3.81, 4.04, 7.36], [0.4, 4.01, 5.46], [2.83, 3.59, 2.78], [1.31, 5.98, 2.0], [2.21, 5.25, 4.11], [9.86, 10.72, 8.75], [6.44, 8.25, 0.04], [4.82, 6.88, 10.75], [2.79, 6.91, 0.75], [10.16, 10.11, 2.49], [0.14, 9.16, 0.97], [7.75, 10.76, 7.59], [0.5, 3.96, 3.01], [2.27, 0.04, 5.36], [10.69, 10.78, 10.73], [2.76, 7.81, 9.91], [9.77, 4.88, 3.19], [6.29, 1.3, 7.26], [7.63, 4.81, 5.12], [5.96, 3.07, 1.53], [0.85, 9.94, 9.3], [3.42, 0.72, 11.16], [4.55, 6.68, 2.71], [3.78, 1.58, 1.94], [4.34, 6.63, 8.24], [6.98, 2.32, 9.63], [7.92, 2.77, 5.77], [10.66, 8.56, 10.14], [8.63, 0.76, 10.69], [9.16, 1.42, 8.64], [2.37, 8.38, 2.57], [0.33, 0.04, 4.43], [3.49, 1.49, 6.88], [5.39, 11.32, 2.5], [3.78, 5.52, 5.45], [3.63, 2.09, 4.4], [11.3, 4.46, 0.4], [2.38, 9.52, 0.45], [7.18, 10.31, 1.17], [5.85, 5.08, 6.58], [6.11, 5.44, 2.05], [1.84, 1.8, 9.35], [0.72, 4.04, 9.58]], "N": [[6.89, 9.12, 5.27], [8.94, 5.62, 7.49], [2.84, 5.25, 10.02], [10.65, 3.32, 7.81], [2.17, 2.89, 0.3], [10.92, 2.05, 10.75], [9.24, 3.16, 1.28], [9.83, 7.53, 3.18], [6.62, 4.65, 10.93], [11.14, 7.37, 5.78], [9.68, 9.76, 5.03], [2.82, 10.43, 7.71], [9.29, 4.41, 10.1], [8.16, 6.93, 9.9], [4.57, 2.87, 10.18], [7.01, 7.67, 2.88], [10.04, 1.08, 6.18], [0.08, 9.98, 6.77], [9.17, 8.48, 7.71], [8.92, 8.48, 0.74], [4.86, 10.96, 5.81], [1.16, 5.42, 7.52], [7.55, 0.42, 5.14], [8.5, 5.85, 1.18]], "O": [[9.39, 1.93, 3.73], [7.85, 9.63, 9.82], [8.35, 7.03, 5.46], [9.93, 0.59, 1.47], [1.48, 8.03, 7.81], [5.04, 9.05, 8.81], [7.46, 1.27, 2.14], [4.64, 8.83, 1.41], [4.78, 0.3, 9.13], [6.71, 7.32, 7.7], [4.58, 8.29, 6.39], [4.14, 4.63, 0.81], [5.87, 0.79, 0.11], [4.7, 8.89, 3.89]], "Si": [[7.78, 8.36, 10.81], [3.36, 6.76, 10.75], [10.27, 8.69, 6.42], [8.73, 4.5, 2.21], [10.47, 9.1, 3.48], [8.65, 9.96, 8.45], [6.03, 0.92, 5.85], [0.65, 3.88, 6.91], [10.54, 6.37, 4.4], [8.26, 7.04, 8.15], [6.45, 0.18, 1.49], [9.0, 1.72, 2.17], [4.56, 4.48, 6.17], [10.86, 11.07, 5.6], [8.91, 5.34, 5.69], [5.27, 7.96, 2.65], [8.52, 7.39, 2.02], [0.98, 5.34, 3.3], [3.96, 10.25, 9.0], [3.09, 9.38, 1.74], [1.31, 9.65, 7.93], [8.14, 5.49, 10.85], [10.01, 0.63, 11.19], [2.56, 2.42, 1.94], [5.21, 9.37, 5.36], [10.58, 8.25, 0.23], [10.35, 1.63, 7.8], [3.31, 0.1, 6.41], [3.37, 3.88, 10.93], [9.26, 4.18, 8.36], [10.25, 3.55, 11.27], [1.27, 1.76, 10.72], [4.64, 1.18, 10.5], [1.3, 5.34, 9.25], [7.97, 10.23, 4.63], [7.07, 7.51, 4.65], [6.12, 3.52, 9.71], [5.16, 7.76, 7.81], [8.73, 1.68, 5.21], [5.75, 4.44, 1.06], [1.23, 6.91, 6.64], [4.95, 2.68, 4.76]]}}, "density": {"method": "It's an input.", "g_per_cm3": 2.04}, "pressure": {"method": "The static pressure at that density, in r²SCAN+rVV10 by our DFT code.", "known_error": "It was within 1.5 GPa of VASP's in 19 films. It depends on the quench, and isn't a prediction of a deposited film's stress.", "gpa": 2.7}, "thermal_conductivity": {"method": "Calculated by the harmonic theory of Allen and Feldman, in r²SCAN+rVV10 without spin, by our plane-wave PAW DFT code. That relaxed the cell's atoms again at its volume, to 0.003 eV/Å, and found its force constants by perturbation theory, at 500 eV and the k-point (¼, ¼, ¼). They were interpolated to 4×4×4 wavevectors, with the long-ranged forces of the Born charges. A mode's diffusivity sums its couplings to the others by the heat flux, and we gave that sum's delta function a Gaussian's standard deviation of 1.8 meV, which is four spacings of the lower half of the modes. The modes have Bose–Einstein statistics, and the structure is frozen at every temperature. Anharmonicity, the long free paths of sound waves, any electrons' heat and a film's interfaces are left out.", "known_error": "It failed its check, and can read far too low. For 17 films of silicon nitride, silicon and carbon at room temperature, it gave a median 0.7 of the measured value, and 0.4 to 1.0 for eight in ten. It told them apart no better than one constant does. Hydrogenated silicon came out at a third of the measured value, and a bulk diamond-like carbon at under a tenth. Three carbon films read 0.8 to 1.5 at room temperature, and 0.4 to 0.9 at 100 K.", "at_300_k_w_per_m_k": 0.582, "along_x_y_and_z_at_300_k_w_per_m_k": [0.526, 0.587, 0.632], "by_temperature_w_per_m_k": {"100 K": 0.293, "150 K": 0.394, "200 K": 0.47, "250 K": 0.531, "300 K": 0.582, "400 K": 0.658, "500 K": 0.709, "600 K": 0.744}}, "dielectric_response": {"method": "Perturbation theory in r²SCAN+rVV10 by our DFT code, on a shifted 2×2×2 mesh, with the ions' part from the harmonic modes at Γ. One soft mode can dominate that part in a cell.", "known_error": "These weren't checked against measurements, and defect levels in a quenched cell's gap can inflate them. In 16 cells the electronic constant was a median 7% above that of a method in VASP, and the static one 11%.", "electronic_dielectric_constant": 3.31, "static_dielectric_constant": 5.31, "mean_born_charges_e": {"H": -0.41, "N": -2.3, "O": -1.9, "Si": 2.53}}, "notes_on_the_results": {"remarks": ["At this density 1 of the 6 melts ended with a large hole, or with no network that runs through the cell in all three directions, and is left out.", "The cells together hold free molecules, which a real film might lose: 1 H4Si."]}, "run_times": ["r²SCAN+rVV10 relaxation, perturbation theory with a field and Allen–Feldman sums in our DFT code (140 atoms): 1,632 s on 16 vCPUs (AMD EPYC)."]}